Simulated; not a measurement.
{"formula": "Ge2S3", "space_group": "Pnma", "property": "lattice thermal conductivity", "of": {"temperature_K": 600}, "method": {"name": "the phonons' Boltzmann equation with three-phonon, four-phonon and isotope scattering, and wave-like tunnelling between branches, on forces from r²SCAN+rVV10", "program": "The DFT code, phono3py 4.13 and FourPhonon 1.3, with our own scripts for the force constants", "known_error": "In our test of r²SCAN+rVV10 near 300 K on 14 crystals of layers or chains, and none of molecules, it was typically a factor of 1.4 from the measured value, and mostly too high."}, "notes": ["The conductivity is a mean over directions, for the perfect lattice as it is at 0 K, whether or not that survives to this temperature.", "The force constants were fitted to the forces in 70 randomly displaced supercells, with Born charges found by perturbation theory with r²SCAN.", "The strongest bonds set the cubic forces' share, which says little of a loosely held atom.", "The carriers' medians are weighted by the heat that each mode carries, and that of the free path needn't be the product of the other two. These medians follow whichever modes still carry the heat, so more scattering can raise them.", "Branches are counted from the lowest at each wavevector.", "The phonons' mesh has 315 wavevectors, and a listed mode's share of the heat is that of all its equivalent wavevectors together. The modes nearest Γ also stand for the longer waves that the mesh misses, so their shares, and those of the lowest frequencies, depend on the mesh.", "Tunnelling between branches is in the conductivity, and is left out of the shares of the heat and of the medians.", "An element's sites are numbered in the order in which the structure lists them.", "Wavevectors q are in the reciprocal axes of the conventional cell."], "caution": "Some of these results are doubtful; see the notes after them.", "values": {"conductivity_W_per_m_K": 1.6, "conductivity_by_axis_W_per_m_K": {"a": null, "b": 3.7, "c": null}, "isotopically_pure_conductivity_W_per_m_K": 1.7, "conductivity_in_100_nm_grains_W_per_m_K": 1.5, "frequency_below_which_heat_is_carried_in_100_nm_grains_cm-1": {"50%": 72, "90%": 151}, "percent_of_heat_by_the_lowest_three_branches_in_100_nm_grains": 32, "lattice_thermal_diffusivity_mm2_per_s": 0.84, "isochoric_heat_capacity_MJ_per_m3_K": 1.95, "heat_carriers": {"median_free_path_nm": 7.0, "median_speed_km_per_s": 2.1, "median_lifetime_ps": 2.8, "percent_of_heat_capacity_that_carries_half_the_heat": 2.6}, "frequency_below_which_heat_is_carried_cm-1": {"50%": 60, "90%": 148}, "percent_of_heat_by_frequency_cm-1": {"0 to 20": 13, "20 to 40": 23, "40 to 60": 15, "60 to 80": 17, "80 to 100": 6, "100 to 120": 11, "120 to 140": 5, "140 to 160": 3, "160 to 180": 2, "180 to 200": 1, "over 200": 5}, "percent_of_heat_by_branch": {"1": 16, "2": 13, "3": 8, "4": 5, "5": 6, "6": 4, "7 to 60": 47}, "modes_that_carry_the_most_heat": [{"branch": 1, "at": "q = (0, 1/15, 0)", "equivalent_wavevectors": 2, "frequency_cm-1": 14, "speed_km_per_s": 2.3, "lifetime_ps": 44, "percent_of_heat": 2.0}, {"branch": 3, "at": "q = (0, 1/15, 0)", "equivalent_wavevectors": 2, "frequency_cm-1": 34, "speed_km_per_s": 4.8, "lifetime_ps": 8.4, "percent_of_heat": 1.6}, {"branch": 3, "at": "q = (1/7, 0, 0)", "equivalent_wavevectors": 2, "frequency_cm-1": 16, "speed_km_per_s": 2.8, "lifetime_ps": 31, "percent_of_heat": 1.6}, {"branch": 2, "at": "q = (1/7, 1/15, 0)", "equivalent_wavevectors": 4, "frequency_cm-1": 18, "speed_km_per_s": 2.1, "lifetime_ps": 24, "percent_of_heat": 1.6}, {"branch": 1, "at": "q = (0, 0, 1/3)", "equivalent_wavevectors": 2, "frequency_cm-1": 16, "speed_km_per_s": 1.8, "lifetime_ps": 38, "percent_of_heat": 1.4}, {"branch": 1, "at": "q = (1/7, 1/15, 0)", "equivalent_wavevectors": 4, "frequency_cm-1": 16, "speed_km_per_s": 2.2, "lifetime_ps": 20, "percent_of_heat": 1.4}, {"branch": 2, "at": "q = (1/7, 0, 1/3)", "equivalent_wavevectors": 4, "frequency_cm-1": 21, "speed_km_per_s": 2.1, "lifetime_ps": 18, "percent_of_heat": 1.4}, {"branch": 1, "at": "q = (1/7, 1/15, 1/3)", "equivalent_wavevectors": 8, "frequency_cm-1": 20, "speed_km_per_s": 2.1, "lifetime_ps": 10, "percent_of_heat": 1.3}], "heat_capacity_weighted_anharmonic_linewidth_percent_of_frequency": 5.8, "cubic_forces_at_classical_thermal_displacements_percent_of_harmonic": 22, "four_phonon_percent_of_heat_carrying_phonons_scattering": 12, "tunnelling_percent_of_conductivity": 15}, "structure": {"cell": {"a": 8.741, "b": 3.472, "c": 13.639}, "sites": [["Ge", "4c", 0.0546, 0.25, 0.1631], ["Ge", "4c", 0.1523, 0.25, 0.5518], ["S", "4c", 0.025, 0.25, 0.3962], ["S", "4c", 0.1759, 0.25, -0.0011], ["S", "4c", 0.2664, 0.25, 0.709]], "relaxed_in": "r²SCAN+rVV10", "starting_structure": "a guess, made by putting other elements into another crystal's structure, and relaxing or resizing it with learned potentials"}, "ground_state": {"method": "r²SCAN+rVV10", "program": "dft", "energy_above_hull_meV_per_atom": 83, "magnetic_order": "none"}, "notes_on_the_results": {"notes": ["The lowest value by direction isn't settled, since much of it is tunnelling between modes, which this method overestimates across weakly bound layers or chains. So only the highest counts as a value. The middle principal value, 0.67, may be too high, since 32% of it is tunnelling between modes, which this method overestimates across weakly bound chains or molecules.", "The conductivity would be 15% higher without four-phonon scattering, and 6% lower in the relaxation-time approximation.", "Our own correction for the longest sound waves, which phono3py's mesh samples poorly, gives 8% of the conductivity.", "The grains' walls are taken to scatter every phonon. The conductivity in grains includes 0.24 W/(m K) of tunnelling, which was calculated again with the walls' scattering added to the modes' widths.", "Tunnelling isn't calculated again for the mean values without four-phonon scattering and with one isotope of each element, but is held at 0.24 W/(m K).", "By the fitted force constants, the lowest optical mode at Γ is 33 cm⁻¹, moving the atoms mostly along b, with 62% of its kinetic energy on Ge (34% on Ge2 and 28% on Ge1) and 38% on S (14% on S2 and 12% on S1); and the lowest mode of the waves that double the cell, at q = (0, 0, 1/2), is 22 cm⁻¹, moving the atoms mostly along b, with 61% of its kinetic energy on Ge (31% on Ge2 and 30% on Ge1) and 39% on S (14% on S2 and 13% on S3). Under 40 cm⁻¹ the fit can be off by tens of cm⁻¹, and can hide a weak instability. A mode can be low because its atoms are heavy, so these shares needn't show which atom is held most loosely.", "At 600 K its phonons are strongly damped. Heat then also shifts their frequencies, which is left out, and can change the value by a third or more.", "A separate calculation of its harmonic spectrum, by frozen waves, found no imaginary mode at its own wavevectors.", "The remaining notes are on the crystal's structure and ground state.", "At its size, the gap in r²SCAN+rVV10 is typically 20 to 40% too narrow, by our tests, and can be under half the real one."]}, "run_times": {"this_property": ["Drawing of randomly displaced supercells: 2 s on 4 vCPUs (Intel Xeon).", "r²SCAN+rVV10 single point, 74 runs: from 14 s (60 atoms, 2×2×2 k-mesh) to 79 s (100 atoms, 12 k-points) on 16 vCPUs (AMD EPYC), summing to 38 min.", "r²SCAN DFPT permittivity and Born charges with their ground state (20 atoms, 96 k-points, further k-points of its own for the field's response): 2.4 min on 16 vCPUs (AMD EPYC).", "phono3py and FourPhonon, phonon Boltzmann transport with three-phonon scattering and randomly sampled four-phonon processes, after a fit of force constants to given forces (20 atoms, 315 three-phonon q-points): 3.4 min on 16 vCPUs (Intel Xeon).", "Together these used 12 vCPU-hours."]}}